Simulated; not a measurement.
{"formula": "PtSnSe", "space_group": "Pca2_1", "property": "point defect", "of": {"defect": "F on Se's site"}, "method": {"name": "HSE06 supercell at one k-point, with the atoms held where r²SCAN left them after a search in PBEsol, and corrected for its size", "program": "VASP 6.6.1, with our DFT code for the band gap and the permittivities, and pydefect 0.10.1 for the correction", "known_error": "Twenty donors' levels were 0.13 eV from measured ones on average, but the eight deeper than 0.1 eV were 0.3 off and the worst 1.2."}, "notes": ["Charges from +1 to −1 were calculated, in a supercell of 48 atoms whose images lie 10.9 Å apart. There, at one mean-value k-point, away from Γ, VASP relaxed ten defect structures with PBEsol, and then, with r²SCAN, the best at each charge that the defect held. A relaxation stops, often at its first step in the second functional, once it is predicted to gain under 4 meV more in the first or 8 meV in the second, and that gain is counted. One that runs out of steps may have up to 50 meV left. The size correction (after Kumagai and Oba) uses a static permittivity of 25 to 29 by axis.", "Only the nearest neighbours are listed, so longer bonds may be left out.", "A shallow level's depth isn't the hybrid's own, since the model takes its mass and permittivity from the study in r²SCAN."], "caution": "Some of these results are doubtful; see the notes after them.", "values": {"host_band_gap_eV": 0.64, "stable_charges": [1, 0], "further_charges_may_be_stable": true, "transition_levels": [{"charges": "+1/0", "above_valence_band_eV": 0.64, "below_conduction_band_eV": 0.0, "kind": "shallow donor"}]}, "structure": {"cell": {"a": 6.319, "b": 6.335, "c": 6.297}, "sites": [["Pt", "4a", 0.0009, 0.2457, 0], ["Sn", "4a", 0.1207, 0.6276, 0.1201], ["Se", "4a", 0.1223, 0.1286, 0.3783]], "relaxed_in": "r²SCAN", "starting_structure": "a calculated one from the Materials Cloud three-dimensional crystals database, as copied in the data set Massive Atomic Diversity"}, "ground_state": {"method": "r²SCAN", "program": "our DFT code", "energy_above_hull_meV_per_atom": 0, "magnetic_order": "none"}, "notes_on_the_results": {"notes": ["VASP then ran HSE06 on two of the defect's structures and on the perfect cell, with the atoms held. Those are the states that were stable in r²SCAN or might become so, and the hybrid hasn't tested any other charge. The valence-band top is the perfect cell's highest level, moved by r²SCAN's step from its k-point to the true top, and the gap of 0.6 eV is HSE06's by our DFT code. These values leave out spin–orbit coupling, which hardly changes the ground state's gap.", "As the Fermi level rises through the gap, the defect's charge goes from +1 to 0. (+1/0) is shallow: no deeper state of its electron was found, and a hydrogen-like model with a calculated band mass of 0.18 free-electron masses binds it by under 0.01 eV. No negative state was found to be stable in the gap.", "Counting from the valence-band top, the study from r²SCAN's energies, in the same gap, has (+1/0) shallow, under 0.01 eV from the conduction-band bottom by a hydrogen-like model.", "At a charge of +1, it has 1 Sn at 2.08 Å, where Se had 3 Pt at 2.61 Å and 1 Sn at 2.66 Å (of which 3 Pt are now 2.82 to 2.87 Å away), and lies 0.5 Å off the site.", "In HSE06 some of the charge is in a band at a charge of 0, so that state is left out.", "This method can miss carriers that trap themselves on low-spin Co in its oxides, so it may miss one on Pt here, and a shallow level may in truth be deep. At a charge of −1 the extra electrons spread widely from each of the search's usual starting structures that settled in PBEsol, whose conduction band lies too low. So four distorted starting structures were relaxed again at a k-point where that band lies 0.20 eV higher. None gave a settled structure with those electrons localised in the gap. A DX centre isn't ruled out.", "These further numbers aren't settled. A state at a charge of 0 isn't counted, since some of the charge is in a band. If it is counted, then by HSE06's own states, at +1 and 0, (+1/0) lies 0.18 eV inside the conduction band. The energy of so spread an electron depends on the cell. At its one k-point, the perfect crystal's lowest empty level lies 0.52 eV above the conduction-band bottom, and the electron gains up to 0.13 eV by exchange with itself.", "The remaining notes are on the crystal's structure and ground state.", "In r²SCAN, a gap as narrow as this crystal's is often half the real one, or less."]}, "run_times": {"this_property": ["Our DFT code, r²SCAN single point (12 atoms, 36 k-points): 12 s on 4 vCPUs (AMD EPYC).", "Our DFT code, HSE06 single point with band energies, 2 runs (12 atoms, 54 k-points): 1.8 min (bands at 1 k-point) and 2.9 min (bands at 6 k-points) on 16 vCPUs (AMD EPYC).", "Our DFT code, HSE06 single point (12 atoms, 54 k-points): 75 s on 16 vCPUs (AMD EPYC).", "Our DFT code, r²SCAN single point with band energies (12 atoms, 5×5×5 k-mesh, bands at 4 k-points): 19 s on 4 vCPUs (AMD EPYC).", "Our DFT code, r²SCAN DFPT Γ-point phonons, permittivity and Born charges with their ground state (12 atoms, 150 k-points, 576-point k-mesh for the density and further k-points of its own for the field's response): 5.6 min on 16 vCPUs (AMD EPYC).", "pydefect, finite-size charge corrections, 10 runs: 2 to 3 s each on 4 vCPUs, summing to 24 s.", "Its runs, timed or not, include those on the perfect crystal, and the semilocal search for the defect's structures."]}}